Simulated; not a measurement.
{"material": "amorphous B₀.₉Ca₀.₁O₁.₄₅ on GaSb", "family": "amorphous insulators on silicon, germanium and other cubic channels", "design": {"channel": "GaSb", "host": "B", "guest": "Ca", "share": 0.1, "nitrogen": 0}, "what": "one cell of amorphous B₀.₉Ca₀.₁O₁.₄₅", "formula": "Ca5B48O77", "method": "Quenched from the melt with the learned potential PET-MAD, which also gave the vibrations, and relaxed with its cell in r²SCAN (our DFT code). The gap with vibrations is from one snapshot, so its difference from the gap at rest is noisy. A gap is at Γ. It passes over one filled level for every 20 anions, and up to as many empty ones that are spread over fewer than ten atoms. The optical permittivity is from r²SCAN in VASP.", "check_against_measurements": {"summary": "This method failed its check, against internal photoemission from one group on 12 channels and photoemission from seven groups on silicon. Between channels, a change in the insulator's conduction edge over the channel's valence edge was 0.68 eV off (root mean square), where 0.5 was allowed and predicting no change gives 0.70. A change of insulator was 0.69 eV off for electrons, against 0.64, and 0.87 for holes, against 0.92. Without silica, both were about twice as far off as predicting no change. Against internal photoemission, the conduction edges of insulators other than silica lay 0.5 eV too low on silicon, on average, and 0.5 eV too high on germanium. Barriers for holes were 0.7 eV too high on average, and Al₂O₃'s and HfO₂'s on silicon 0.9 to 2.3 eV too high. Nine of the alloy channels weren't compared, SiGe among them. The channel's gap, which the barrier for electrons subtracts, is unchecked, as are the density, the permittivity and the bonds.", "properties": {}}, "caveats": ["By our own rule, a cell is partly crystallised if its cations' strongest Bragg peak is over half a perfect crystal's. Glassy ones have 0.15 to 0.4 of it, and some lie between.", "The hybrid's gaps of these glasses can miss those of real films by about 2 eV either way. Silica's is 9.9 eV against a measured 8.9 (Afanas'ev and Stesmans, 2000)."], "quench_ps": 14.1, "partly_crystallised": false, "density_g_cm3": 1.587, "optical_permittivity_zz": 1.944, "gap_ev": {"r2scan": 5.832, "hse06": 6.757, "dielectric_dependent_pbe0": 10.083, "dielectric_dependent_pbe0_with_vibrations": 9.547}, "cations": {"B": {"anions_around": 3.083, "median_bond_angstrom": 1.375}, "Ca": {"anions_around": 6.2, "median_bond_angstrom": 2.396}}, "largest_force_left_ev_angstrom": 0.112, "structure_from_learned_potential": {"lattice_angstrom": [[12.468, 0.0, 0.0], [0.0, 12.468, 0.0], [0.0, 0.0, 12.468]], "sites_fractional": [["O", 0.6907, 0.6133, 0.5064], ["B", 0.6499, 0.9932, 0.1961], ["B", 0.1777, 0.6688, 0.5699], ["O", 0.8503, 0.9209, 0.7065], ["O", 0.245, 0.3066, 0.7093], ["O", 0.423, 0.1145, 0.4425], ["O", 0.282, 0.3357, 0.1779], ["O", 0.4787, 0.3065, 0.1394], ["B", 0.9612, 0.3817, 0.6942], ["O", 0.3278, 0.9119, 0.2981], ["B", 0.5884, 0.5708, 0.5093], ["O", 0.8941, 0.3811, 0.6043], ["O", 0.0338, 0.4676, 0.7064], ["B", 0.5805, 0.033, 0.0074], ["O", 0.5115, 0.6219, 0.5675], ["O", 0.9515, 0.1468, 0.318], ["O", 0.8292, 0.0604, 0.4756], ["Ca", 0.1541, 0.1689, 0.1047], ["B", 0.067, 0.3314, 0.2851], ["O", 0.4451, 0.7859, 0.6349], ["O", 0.623, 0.0168, 0.9092], ["O", 0.1403, 0.4119, 0.2744], ["B", 0.0361, 0.5498, 0.6338], ["O", 0.8066, 0.7967, 0.1148], ["O", 0.6529, 0.7523, 0.2091], ["B", 0.5264, 0.7292, 0.5921], ["O", 0.2902, 0.4939, 0.6923], ["O", 0.8952, 0.9556, 0.0467], ["B", 0.6823, 0.0963, 0.8578], ["B", 0.659, 0.116, 0.3481], ["B", 0.0425, 0.792, 0.5234], ["B", 0.8794, 0.7175, 0.4386], ["O", 0.9544, 0.7795, 0.7675], ["O", 0.7661, 0.0692, 0.7928], ["B", 0.5594, 0.3253, 0.7085], ["O", 0.6458, 0.3257, 0.6566], ["B", 0.4121, 0.9246, 0.228], ["B", 0.5616, 0.3398, 0.1988], ["O", 0.9555, 0.3122, 0.7725], ["B", 0.3696, 0.2077, 0.4703], ["O", 0.8037, 0.7643, 0.506], ["O", 0.566, 0.4862, 0.4443], ["B", 0.082, 0.9486, 0.2545], ["B", 0.9889, 0.2029, 0.4026], ["B", 0.3013, 0.514, 0.5846], ["O", 0.0605, 0.8613, 0.8987], ["O", 0.4691, 0.1008, 0.6246], ["Ca", 0.5316, 0.2972, 0.9441], ["O", 0.4521, 0.9409, 0.525], ["B", 0.7271, 0.0447, 0.5147], ["O", 0.96, 0.1146, 0.1281], ["O", 0.1421, 0.0159, 0.9986], ["O", 0.9858, 0.9418, 0.21], ["B", 0.2639, 0.3385, 0.9457], ["O", 0.0381, 0.3019, 0.3873], ["B", 0.5373, 0.7656, 0.2146], ["B", 0.2898, 0.2185, 0.664], ["B", 0.3665, 0.29, 0.1138], ["B", 0.8003, 0.024, 0.6913], ["B", 0.9315, 0.8555, 0.6869], ["O", 0.2655, 0.6098, 0.5421], ["B", 0.7936, 0.5458, 0.383], ["O", 0.8314, 0.4622, 0.4443], ["O", 0.4019, 0.9921, 0.1427], ["O", 0.9655, 0.5485, 0.5487], ["O", 0.3822, 0.2932, 0.4039], ["O", 0.0292, 0.2763, 0.1981], ["O", 0.3152, 0.1317, 0.729], ["O", 0.3453, 0.1714, 0.119], ["B", 0.2487, 0.4005, 0.258], ["B", 0.4289, 0.8935, 0.6221], ["O", 0.7875, 0.4297, 0.9063], ["O", 0.6135, 0.0782, 0.2531], ["O", 0.1369, 0.8721, 0.3137], ["O", 0.5036, 0.8675, 0.2447], ["B", 0.9409, 0.1957, 0.2144], ["O", 0.4771, 0.3267, 0.7677], ["O", 0.1734, 0.2884, 0.9717], ["O", 0.9979, 0.8567, 0.5986], ["O", 0.3833, 0.9521, 0.7041], ["O", 0.4819, 0.6815, 0.187], ["O", 0.9847, 0.1664, 0.5057], ["O", 0.8391, 0.2476, 0.1951], ["O", 0.6442, 0.0616, 0.442], ["O", 0.8816, 0.104, 0.6519], ["B", 0.944, 0.0079, 0.1302], ["O", 0.7728, 0.5455, 0.0345], ["B", 0.8574, 0.501, 0.9694], ["O", 0.7072, 0.5188, 0.3144], ["B", 0.2247, 0.9359, 0.2873], ["B", 0.9007, 0.1072, 0.5449], ["O", 0.1086, 0.6276, 0.6468], ["O", 0.7278, 0.9257, 0.2358], ["B", 0.3479, 0.3978, 0.42], ["O", 0.2999, 0.2126, 0.5549], ["O", 0.7153, 0.2093, 0.3396], ["O", 0.9822, 0.7507, 0.4405], ["O", 0.7087, 0.0197, 0.6174], ["O", 0.6613, 0.2994, 0.1795], ["Ca", 0.7881, 0.2523, 0.7492], ["B", 0.4566, 0.051, 0.5256], ["B", 0.0992, 0.9415, 0.9499], ["O", 0.5499, 0.427, 0.2673], ["B", 0.6117, 0.4726, 0.3459], ["O", 0.1505, 0.7637, 0.5239], ["B", 0.9618, 0.8105, 0.8701], ["B", 0.4157, 0.0911, 0.0982], ["B", 0.7073, 0.7212, 0.5297], ["O", 0.8885, 0.7938, 0.9477], ["O", 0.2626, 0.4163, 0.8617], ["O", 0.4969, 0.1059, 0.0233], ["B", 0.2738, 0.4035, 0.7522], ["B", 0.8972, 0.4631, 0.531], ["O", 0.3581, 0.3289, 0.0019], ["O", 0.606, 0.4562, 0.9928], ["B", 0.8642, 0.8498, 0.039], ["O", 0.8469, 0.64, 0.3669], ["B", 0.7306, 0.8268, 0.1871], ["O", 0.3132, 0.4517, 0.3319], ["Ca", 0.6174, 0.577, 0.1383], ["O", 0.6242, 0.9769, 0.0903], ["B", 0.3901, 0.0615, 0.6915], ["B", 0.7418, 0.2511, 0.2387], ["O", 0.9595, 0.5135, 0.9679], ["O", 0.1682, 0.0232, 0.2377], ["Ca", 0.0634, 0.402, 0.8868], ["B", 0.7084, 0.4715, 0.974], ["O", 0.6246, 0.7773, 0.573], ["O", 0.6651, 0.2009, 0.8773], ["O", 0.3478, 0.4374, 0.5218]]}, "structure_after_r2scan": {"lattice_angstrom": [[12.739, 0.893, -0.126], [0.893, 12.393, -0.031], [-0.126, -0.031, 12.999]], "sites_fractional": [["O", 0.6521, 0.6126, 0.5018], ["B", 0.6771, 0.99, 0.1549], ["B", 0.1429, 0.6396, 0.5606], ["O", 0.8147, 0.9503, 0.6807], ["O", 0.2632, 0.3235, 0.7411], ["O", 0.4896, 0.1192, 0.5241], ["O", 0.324, 0.3706, 0.2153], ["O", 0.495, 0.3151, 0.1459], ["B", 0.9509, 0.3454, 0.6842], ["O", 0.3659, 0.8749, 0.2284], ["B", 0.5488, 0.5876, 0.5177], ["O", 0.8602, 0.3654, 0.6191], ["O", 0.0326, 0.4072, 0.6647], ["B", 0.5909, 0.0538, 0.9877], ["O", 0.4934, 0.6396, 0.595], ["O", 0.9295, 0.1378, 0.3221], ["O", 0.8134, 0.0676, 0.466], ["Ca", 0.175, 0.179, 0.0918], ["B", 0.0808, 0.2595, 0.2799], ["O", 0.4699, 0.8008, 0.6948], ["O", 0.6182, 0.0495, 0.8877], ["O", 0.1742, 0.2918, 0.2495], ["B", 0.0208, 0.4873, 0.5912], ["O", 0.8488, 0.7852, 0.0729], ["O", 0.7026, 0.7384, 0.1585], ["B", 0.534, 0.7219, 0.6482], ["O", 0.2924, 0.5076, 0.7127], ["O", 0.9234, 0.9493, 0.0388], ["B", 0.6583, 0.1334, 0.8387], ["B", 0.6651, 0.1132, 0.3074], ["B", 0.9902, 0.7694, 0.5139], ["B", 0.8506, 0.6676, 0.4587], ["O", 0.9564, 0.8229, 0.7366], ["O", 0.7276, 0.1108, 0.7598], ["B", 0.5167, 0.3839, 0.7358], ["O", 0.5992, 0.386, 0.6875], ["B", 0.445, 0.9168, 0.1774], ["B", 0.5534, 0.3616, 0.2153], ["O", 0.9531, 0.2861, 0.7668], ["B", 0.4009, 0.1904, 0.5337], ["O", 0.8017, 0.691, 0.5542], ["O", 0.5123, 0.5181, 0.4511], ["B", 0.1177, 0.9348, 0.2166], ["B", 0.9761, 0.1859, 0.3994], ["B", 0.287, 0.5097, 0.6082], ["O", 0.0117, 0.9547, 0.8469], ["O", 0.5272, 0.1156, 0.702], ["Ca", 0.526, 0.3353, 0.9667], ["O", 0.5363, 0.9462, 0.611], ["B", 0.7091, 0.062, 0.4807], ["O", 0.9011, 0.1051, 0.1418], ["O", 0.0872, 0.0789, 0.9726], ["O", 0.0153, 0.944, 0.1975], ["B", 0.2692, 0.3719, 0.9671], ["O", 0.0515, 0.2541, 0.3797], ["B", 0.59, 0.7542, 0.1773], ["B", 0.3236, 0.2278, 0.7167], ["B", 0.3784, 0.3155, 0.1323], ["B", 0.7683, 0.0594, 0.6695], ["B", 0.9003, 0.8795, 0.6565], ["O", 0.2483, 0.6076, 0.5597], ["B", 0.7322, 0.5393, 0.4146], ["O", 0.7716, 0.4455, 0.4723], ["O", 0.4188, 0.012, 0.1258], ["O", 0.9411, 0.4882, 0.5184], ["O", 0.3704, 0.261, 0.4535], ["O", 0.0255, 0.2231, 0.1987], ["O", 0.3709, 0.1629, 0.7951], ["O", 0.3611, 0.1981, 0.1264], ["B", 0.2515, 0.3534, 0.2835], ["B", 0.4828, 0.9092, 0.6889], ["O", 0.7784, 0.4379, 0.8695], ["O", 0.6369, 0.0774, 0.2116], ["O", 0.1838, 0.8554, 0.271], ["O", 0.5451, 0.864, 0.18], ["B", 0.9221, 0.1838, 0.2202], ["O", 0.437, 0.382, 0.7946], ["O", 0.1906, 0.3129, 0.9819], ["O", 0.9314, 0.8575, 0.5577], ["O", 0.4326, 0.9767, 0.7624], ["O", 0.5454, 0.6669, 0.1817], ["O", 0.9541, 0.1715, 0.501], ["O", 0.8373, 0.2763, 0.2118], ["O", 0.6484, 0.0567, 0.3938], ["O", 0.8397, 0.1316, 0.6318], ["B", 0.944, 0.0028, 0.1294], ["O", 0.8015, 0.5196, 0.0129], ["B", 0.8646, 0.4833, 0.9251], ["O", 0.6583, 0.5164, 0.337], ["B", 0.2621, 0.9072, 0.2283], ["B", 0.8709, 0.1225, 0.533], ["O", 0.0824, 0.5647, 0.5962], ["O", 0.7551, 0.9118, 0.191], ["B", 0.3124, 0.3623, 0.4618], ["O", 0.3343, 0.1933, 0.617], ["O", 0.7014, 0.2109, 0.3124], ["O", 0.9419, 0.708, 0.443], ["O", 0.6712, 0.0633, 0.5805], ["O", 0.6613, 0.3554, 0.1945], ["Ca", 0.7651, 0.29, 0.7544], ["B", 0.55, 0.06, 0.605], ["B", 0.0441, 0.0165, 0.9172], ["O", 0.513, 0.4203, 0.2979], ["B", 0.5629, 0.4844, 0.3613], ["O", 0.0958, 0.7416, 0.5352], ["B", 0.9611, 0.8612, 0.8334], ["B", 0.4328, 0.1136, 0.094], ["B", 0.701, 0.6784, 0.5718], ["O", 0.9238, 0.8115, 0.9144], ["O", 0.2673, 0.4416, 0.8819], ["O", 0.5064, 0.1285, 0.0207], ["B", 0.3068, 0.4178, 0.7811], ["B", 0.8579, 0.4316, 0.5345], ["O", 0.3569, 0.3682, 0.0317], ["O", 0.626, 0.4682, 0.9921], ["B", 0.8993, 0.8493, 0.0118], ["O", 0.8016, 0.6119, 0.3857], ["B", 0.7694, 0.8128, 0.1412], ["O", 0.2483, 0.3995, 0.3803], ["Ca", 0.6861, 0.5459, 0.1521], ["O", 0.651, 0.9842, 0.0524], ["B", 0.4467, 0.0835, 0.7555], ["B", 0.7372, 0.2769, 0.2391], ["O", 0.9613, 0.4849, 0.9028], ["O", 0.1963, 0.9963, 0.1789], ["Ca", 0.0915, 0.3726, 0.8405], ["B", 0.7205, 0.4736, 0.9574], ["O", 0.6426, 0.7238, 0.6497], ["O", 0.6456, 0.236, 0.8743], ["O", 0.3208, 0.4184, 0.5519]]}, "run_times": ["r²SCAN and HSE06 on the channel's crystal in our DFT code (8 atoms): 64 s on 16 vCPUs (AMD EPYC).", "melt, quench and vibrations of the glass with PET-MAD, 6 runs (130 atoms): 1,151 to 3,018 s each on 4 vCPUs (AMD EPYC, Intel Xeon).", "r²SCAN relaxation of the glass in our DFT code, 6 runs (130 atoms): 598 to 2,719 s each on 16 vCPUs (AMD EPYC, Intel Xeon).", "levels of the glass in our DFT code, once with HSE06 and twice with dielectric-dependent PBE0, 6 runs (130 atoms): 242 to 724 s each on 16 vCPUs (AMD EPYC, Intel Xeon).", "melt and quench of the insulator on the channel with PET-MAD, 10 runs (296 atoms): 656 to 1,922 s each on 16 vCPUs (AMD EPYC, Intel Xeon).", "r²SCAN relaxation of the stack in our DFT code, 10 runs (296 atoms): 327 to 1,690 s each on 16 vCPUs (AMD EPYC, Intel Xeon)."]}